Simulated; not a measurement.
{"title": "HCl breaking the last Si–Si back bond of (*Si)SiF₃, on Si(111), with one H on each top Si atom (after 2 HF)", "sort": "cleavage of the last back bond", "process": "chemical etching, by neutral molecules or atoms in a vacuum, with no ions, light or solvent", "equation": "(*Si)SiF₃ + HCl(g) → *SiH + SiClF₃(g)", "notation": "A star marks an atom that is bound to the rest of the solid, a dot a dangling bond, and (g) one molecule or atom in the gas.", "surface": "Si(111), with one H on each top Si atom. On the reacting Si atom, F took the place of H. The surface had already been through (*Si)₃SiF + HF(g) → (*Si)₂SiF₂ + *SiH. Then came (*Si)₂SiF₂ + HF(g) → (*Si)SiF₃ + *SiH. Each earlier step gave the lowest such product that a search found, whatever its barrier.", "molecules": ["HCl, hydrogen chloride"], "series": [{"series": "A molecule breaks one of a surface atom's bonds (the proton's relay: none; the surface: Si(111), with one H on each top Si atom; the site: 1; the bond: to *Si (a back bond); the atom's end groups: F₃; the atom's bonds to the solid: 1; the earlier steps: 2 × HF)", "what_changes": "the etchant", "here": "HCl"}, {"series": "A molecule breaks one of a surface atom's bonds (the etchant: HCl; the proton's relay: none; the atom's end groups: F₃; the atom's bonds to the solid: 1; the earlier steps: 2 × HF; the kind of bond: one to the solid)", "what_changes": "the surface and its site", "here": "Si(111), with one H on each top Si atom; site 1; (*Si)SiF₃; bond to *Si (a back bond)"}, {"series": "A molecule breaks one of a surface atom's bonds (the etchant: HCl; the proton's relay: none; the surface: Si(111), with one H on each top Si atom; the site: 1; the atom's end groups at first: F; the kind of bond: one to the solid; the earlier steps' gas: HF)", "what_changes": "the number of earlier steps on that atom", "here": "2, (*Si)SiF₃, bond to *Si (a back bond)"}], "method": {"slab": "The slab was cut from the bulk crystal, with 3 bilayers and an H-capped back. The lowest bilayer and its H are held. For this record DFT relaxed all but the 27 held atoms of the slab's 76 (Si₅₄H₁₉F₃), in a periodic cell of 11.53 by 11.53 Å at 120° (1.15 nm²) that is 27.5 Å high.", "dft": "Plane-wave PAW DFT, with a cutoff of 570 eV (around which the plane waves fade out), a 2×2 mesh of k-points shifted from Γ by 0.5 and 0.5 of a step, Gaussian smearing of 0.01 eV and a dipole correction. Each gas is one molecule in a box, at the same cutoff. Structures were converged on r²SCAN+rVV10's own forces, to 0.03 eV/Å unless a doubt says otherwise, by our optimiser, in which a learned potential only chooses the next point. Each energy is then a single point with a search for lower electronic states, magnetic ones included. The values in HSE06-D3(BJ), rev-vdW-DF2, RPBE and ωB97M-V are such single points on r²SCAN+rVV10's structures, and not those methods' own minima or saddles. RPBE has no dispersion term, so can put a state that dispersion binds, as it does a large adsorbed molecule, far too high.", "search": "Paths were searched with the potential PET-MAD (PET-MAD-S 1.6, learned from r²SCAN without spin), with D3(BJ) added. From 1 choice of reacting atoms it relaxed 97 poses with the bonds half made, tried to climb from 3 of them to saddles, and drove the bonds from 10 other starts, and found 13 paths, repeats included. 3 of the lowest paths were then tried in DFT. The record gives one that runs downhill from the gas if there is one, and otherwise the lowest, preferring those without side reactions. Each saddle has a negative curvature in DFT, and was followed down on both sides. A lower path, or another reaction altogether, may exist. Any barrier between the gas and the path's start wasn't searched for in DFT. Beside those counts, a second search from 22 new starts, with another learned potential, offered DFT two further paths. The path that is given came from it. The lowest product was also sought by a second search, from new starts.", "clusters": "A value “on a cluster” is the slab's in ωB97M-V, plus the named method's less ωB97M-V's on H14ClF3Si7, which is cut from each structure around the reacting atoms, with H on its 11 cut bonds. A gas is its own cluster. Those runs are the DFT code's, all-electron and scalar-relativistic, with the functionals in x2c-TZVPPall with added diffuse functions, and with no counterpoise correction. CCSD(T) is on restricted Hartree–Fock orbitals, with a frozen core and frozen natural orbitals, in x2c-TZVPPall, and MP2 adds the step to x2c-QZVPPall with diffuse functions, without extrapolating. Whatever the cluster leaves out, such as most of a molecule's binding by dispersion, stays the hybrid's. As a test of the cut, the change from r²SCAN+rVV10 to ωB97M-V in the reaction energy differs by 0.03 eV between cluster and slab, or 8% of that value. The lowest product has a cluster of its own, around its reacting atoms and any other changed bonds, which is cut from the surface before the step too. No test of that cut is given.", "zero_point_terms": "They are harmonic, from the vibrations of 12 atoms at and around the reacting bonds, with all the others held.", "warnings": "The optimiser's points go through the program's interface for dynamics, which can warn of a trajectory's energy whenever the search jumps to an unrelated structure. A real change of electronic state at a given structure shows against its single point, and is then listed as a doubt."}, "known_errors": ["Where 17 saddles from the same search were set against experiments, mostly for small molecules on silicon and metals, r²SCAN+rVV10's energy from the gas was off by 0.38 eV on average (70% of their mean size), and too low in 16. Against seven measured activation energies of eliminations from silanes, halodisilanes and germanes in the gas, r²SCAN+rVV10 with zero-point terms was off by 0.18 eV on average (8%), and missed our mark on the changes between like reactions (0.28 eV off, or about 100% of their mean size). On those molecules ωB97M-V (7%) and CCSD(T) (5%) met our marks. The highest step of one atom's removal didn't predict the measured activation energies of eight whole etches of Si and SiO₂, and missed our mark. Three of those, all by halogens or their atoms, had a stage for which no path to a stable product was found, and the other five were off by 0.8 eV on average (about 80%).", "In a random 44 steps with a whole barrier, a harder search from another seed moved that by a mean 0.04 eV (3%), and lowered no highest saddle by over 0.05 eV, but in two it found only a barrier 0.3 or 0.5 eV (5 or 48%) higher. Of eight with a partial or stray path, it lowered one by 1.05 eV (75% of those barriers' mean). Of 11 with no barrier, it gave a saddle in one. ", "Energies are electronic ones, extrapolated to no smearing, with no zero-point, thermal or entropy terms and no spin–orbit coupling. They hold for this slab and coverage, and the slab's size wasn't varied for this case.", "A surface that earlier steps prepared may not be in its lowest form. ", "The earlier steps leave the group in a pit, where its neighbours' new atoms can press on it, and its leaving relieves that strain. "], "doubts": ["Some of these results are doubtful; see the notes after them."], "reacting_bonds": {"mechanism_searched": "The reacting Si atom gains Cl, and the Si atom from which it parts gains H.", "site_and_mechanism": "directly", "bonds_to_form": ["Si46–Cl77", "Si45–H78"], "bonds_to_break": ["Cl77–H78", "Si46–Si45"]}, "outcome": "Two saddles were found on the path. Past the highest saddle the etchant's halogen is on another atom, and the named bond is still whole, so that saddle is another bond's.", "values": [{"quantity": "barrier, on a path by way of another bond", "definition": "The energy of saddle 1 less that of the path's start. It's the path's largest rise from a minimum to a later saddle.", "eV": {"r²SCAN+rVV10": 1.75, "CCSD(T) on a cluster": 2.04, "HSE06-D3(BJ)": 1.89, "rev-vdW-DF2": 1.62, "RPBE": 2.02, "ωB97M-V": 1.94}, "agreement": "The slab's 4 methods with dispersion span 0.32 eV, or 18% of r²SCAN+rVV10's value.", "zero_point_term_to_add_eV": {"r²SCAN+rVV10": -0.04}}, {"quantity": "saddle's energy from the gas, on a path by way of another bond", "definition": "The energy of saddle 1 less that of the reactants apart. It's negative where the saddle lies below the gas's level.", "eV": {"r²SCAN+rVV10": 1.56, "CCSD(T) on a cluster": 1.85, "HSE06-D3(BJ)": 1.67, "rev-vdW-DF2": 1.44, "RPBE": 2.03, "ωB97M-V": 1.74}, "agreement": "The slab's 4 methods with dispersion agree on the sign, and span 0.30 eV, or 19% of r²SCAN+rVV10's value. RPBE, without dispersion, has the same sign as r²SCAN+rVV10.", "zero_point_term_to_add_eV": {"r²SCAN+rVV10": -0.01}}, {"quantity": "reverse barrier, on a path by way of another bond", "definition": "The energy of saddle 1 less that of the path's end. It's the largest such rise on the way back from the path's end.", "eV": {"r²SCAN+rVV10": 2.18, "CCSD(T) on a cluster": 2.51, "HSE06-D3(BJ)": 2.27, "rev-vdW-DF2": 2.06, "RPBE": 2.72, "ωB97M-V": 2.43}, "agreement": "The slab's 4 methods with dispersion span 0.37 eV, or 17% of r²SCAN+rVV10's value.", "zero_point_term_to_add_eV": {"r²SCAN+rVV10": -0.07}}, {"quantity": "adsorption energy", "definition": "The energy of the path's start less that of the reactants apart. It's negative where the gas binds, before it reacts. Only places near the reacting sites were searched.", "eV": {"r²SCAN+rVV10": -0.19, "CCSD(T) on a cluster": -0.2, "HSE06-D3(BJ)": -0.23, "rev-vdW-DF2": -0.19, "RPBE": 0.0, "ωB97M-V": -0.2}, "agreement": "The slab's 4 methods with dispersion agree on the sign, and span 0.04 eV, or 21% of r²SCAN+rVV10's value.", "zero_point_term_to_add_eV": {"r²SCAN+rVV10": 0.03}}, {"quantity": "reaction energy", "definition": "The energy of the products apart less that of the reactants apart. It's negative where the step releases energy. The surface after was relaxed from this path's end, and may not be in its lowest form.", "eV": {"CCSD(T) on a cluster": -0.39, "HSE06-D3(BJ)": -0.28, "rev-vdW-DF2": -0.38, "RPBE": -0.83, "ωB97M-V": -0.41}, "zero_point_term_to_add_eV": {"r²SCAN+rVV10": 0.06}}, {"quantity": "reaction energy to the lowest product found", "definition": "The same equation's energy, to the lowest product of a separate search over sites and conformers, which was built by rule and relaxed by DFT. No path to that product was calculated. This case's series take this value. Its route or site: directly. In it Si45 is bonded to H78, Si48, Si54 and Si30; H78 is bonded to Si45.", "eV": {"r²SCAN+rVV10": -1.17, "CCSD(T) on a cluster": -1.17, "HSE06-D3(BJ)": -1.06, "rev-vdW-DF2": -1.08, "RPBE": -1.52, "ωB97M-V": -1.16}, "agreement": "The slab's 4 methods with dispersion agree on the sign, and span 0.11 eV, or 9% of r²SCAN+rVV10's value. RPBE, without dispersion, has the same sign as r²SCAN+rVV10."}, {"quantity": "reaction energy before anything leaves", "definition": "The energy of the path's end less that of the reactants apart.", "eV": {"r²SCAN+rVV10": -0.62, "CCSD(T) on a cluster": -0.66, "HSE06-D3(BJ)": -0.6, "rev-vdW-DF2": -0.62, "RPBE": -0.69, "ωB97M-V": -0.69}, "agreement": "The slab's 4 methods with dispersion agree on the sign, and span 0.09 eV, or 15% of r²SCAN+rVV10's value. RPBE, without dispersion, has the same sign as r²SCAN+rVV10.", "zero_point_term_to_add_eV": {"r²SCAN+rVV10": 0.07}}, {"quantity": "desorption energy of what leaves", "definition": "The energy of the products apart less that of the path's end. It includes the surface's relaxation afterwards, and no barrier to it was searched for. In r²SCAN+rVV10 its surface after the step lies 0.80 eV above the lowest product found, so a better way to the gas may need up to that much less.", "eV": {"r²SCAN+rVV10": 0.25, "CCSD(T) on a cluster": 0.27, "HSE06-D3(BJ)": 0.32, "rev-vdW-DF2": 0.25, "RPBE": -0.14, "ωB97M-V": 0.28}, "agreement": "The slab's 4 methods with dispersion agree on the sign, and span 0.07 eV, or 28% of r²SCAN+rVV10's value. RPBE, without dispersion, has the opposite sign to r²SCAN+rVV10.", "zero_point_term_to_add_eV": {"r²SCAN+rVV10": -0.01}}], "notes": ["Where two minima follow each other on the path, the saddle between them wasn't located. They can differ in conformation or in bonding.", "HSE06-D3(BJ)'s values are less sure, since the program warned of saddle 2 (dispersion reference change)."], "states": {"about": "All of these are r²SCAN+rVV10's, unless a key names another method. An atom's number is its place in the cell, and a bonded neighbour is any atom within about 1.3 times the sum of the covalent radii, which at a saddle can be a mere contact. Energies count from the surface before the step, with any arriving gas far away. An imaginary wavenumber is from DFT's curvature along a direction that the optimiser's model gave, so its size is a lower limit. Stiff vibrations are the harmonic ones above 1300 cm⁻¹, of the atoms around the reacting bonds alone. Bader's charges are left out where their basins were doubtful, and on a slab with covalent bonds between like atoms, where their signs can mislead. Löwdin's are on another scale, and are too positive by the electrons that their orbitals miss, as their mean shows. A slab's gap and edges are those of the whole thin slab at its k-points, surface states and underside included, so they aren't the material's own. Those points omit Γ, so they can overstate even the slab's gap, and serve only to compare states. Where a molecule has no bound empty level, its LUMO is a state of its box. The dipole is the whole cell's, and is positive where its positive end is on top.", "in_order": [{"state": "the surface before the step", "is": "a minimum", "lengths_Å": {"Si46–Si45": 2.35}, "stiff_vibrations_per_cm": [2158, 2176], "bonded_neighbours_Å": {"Si45": "Si54 2.34, Si48 2.35, Si46 2.35, Si30 2.44", "Si46": "F75 1.59, F72 1.59, F73 1.59, Si45 2.35"}, "loewdin_charges_e": {"Si45": -0.07, "Si46": 1.66, "mean of all atoms": 0.04}, "gap_eV": {"r²SCAN+rVV10": 1.47, "HSE06-D3(BJ)": 1.9}, "band_edges_from_the_vacuum_eV": {"r²SCAN+rVV10": {"highest_filled": -5.45, "lowest_empty": -3.98}, "HSE06-D3(BJ)": {"highest_filled": -5.71, "lowest_empty": -3.81}}, "dipole_e_Å": -0.25}, {"state": "the arriving gas", "is": "a molecule of HCl", "lengths_Å": {"Cl77–H78": 1.28}, "stiff_vibrations_per_cm": [2973], "bonded_neighbours_Å": {"Cl77": "H78 1.28", "H78": "Cl77 1.28"}, "loewdin_charges_e": {"Cl77": -0.19, "H78": 0.28, "mean of all atoms": 0.05}, "homo_lumo_gap_eV": {"r²SCAN+rVV10": 7.77, "HSE06-D3(BJ)": 8.29}}, {"state": "the path's start", "is": "a minimum", "energy_eV": -0.19, "lengths_Å": {"Si46–Cl77": 4.75, "Si45–H78": 4.34, "Cl77–H78": 1.28, "Si46–Si45": 2.36}, "stiff_vibrations_per_cm": [2152, 2177, 2901], "bonded_neighbours_Å": {"Si45": "Si54 2.34, Si48 2.35, Si46 2.36, Si30 2.44", "Si46": "F75 1.58, F73 1.59, F72 1.60, Si45 2.36", "Cl77": "H78 1.28", "H78": "Cl77 1.28"}, "loewdin_charges_e": {"Si45": -0.06, "Si46": 1.65, "Cl77": -0.21, "H78": 0.28, "mean of all atoms": 0.04}, "gap_eV": {"r²SCAN+rVV10": 1.47, "HSE06-D3(BJ)": 1.9}, "dipole_e_Å": -0.39}, {"state": "saddle 1", "is": "a saddle", "energy_eV": 1.56, "lengths_Å": {"Si46–Cl77": 3.29, "Si45–H78": 1.66, "Cl77–H78": 2.02, "Si46–Si45": 2.4}, "angles_deg": {"H78–Cl77–Si46": 60, "Si45–Si46–Cl77": 69, "Cl77–H78–Si45": 127, "Si46–Si45–H78": 88}, "imaginary_wavenumber_per_cm": 440, "stiff_vibrations_per_cm": [1546, 2233, 2244], "bonded_neighbours_Å": {"Si45": "H78 1.66, Si48 2.37, Si46 2.40, Si30 2.52, Si54 2.74", "Si46": "F73 1.57, F72 1.58, F75 1.59, Si45 2.40", "Cl77": "none", "H78": "Si45 1.66, Si54 1.67"}, "loewdin_charges_e": {"Si45": 0.08, "Si46": 1.68, "Cl77": -0.52, "H78": 0.04, "mean of all atoms": 0.04}, "gap_eV": {"r²SCAN+rVV10": 1.49, "HSE06-D3(BJ)": 1.92}, "dipole_e_Å": -0.63, "other_bonds_since_the_reactants": "Si54–H78 formed"}, {"state": "intermediate 1", "is": "a minimum", "energy_eV": 0.21, "lengths_Å": {"Si46–Cl77": 3.12, "Si45–H78": 1.5, "Cl77–H78": 2.71, "Si46–Si45": 2.4}, "other_bonds_since_the_reactants": "Si54–Cl77 formed, and Si45–Si54 parted"}, {"state": "intermediate 2", "is": "a minimum", "energy_eV": 1.29, "lengths_Å": {"Si46–Cl77": 2.29, "Si45–H78": 1.66, "Cl77–H78": 2.73, "Si46–Si45": 2.49}, "other_bonds_since_the_reactants": "Si54–H78 formed, and Si45–Si54 parted"}, {"state": "saddle 2", "is": "a saddle", "energy_eV": 1.31, "lengths_Å": {"Si46–Cl77": 2.19, "Si45–H78": 1.7, "Cl77–H78": 2.74, "Si46–Si45": 2.62}, "angles_deg": {"H78–Cl77–Si46": 81, "Si45–Si46–Cl77": 83, "Cl77–H78–Si45": 90, "Si46–Si45–H78": 94}, "imaginary_wavenumber_per_cm": 58, "stiff_vibrations_per_cm": [1813, 2190, 2248], "bonded_neighbours_Å": {"Si45": "H78 1.70, Si48 2.36, Si30 2.53, Si46 2.62", "Si46": "F72 1.59, F73 1.60, F75 1.64, Cl77 2.19, Si45 2.62", "Cl77": "Si46 2.19", "H78": "Si54 1.57, Si45 1.70"}, "loewdin_charges_e": {"Si45": 0.09, "Si46": 1.65, "Cl77": -0.32, "H78": -0.09, "mean of all atoms": 0.04}, "gap_eV": {"r²SCAN+rVV10": 1.44, "HSE06-D3(BJ)": 1.87}, "dipole_e_Å": -0.64, "other_bonds_since_the_reactants": "Si54–H78 formed, and Si45–Si54 parted"}, {"state": "the path's end", "is": "a minimum", "energy_eV": -0.62, "lengths_Å": {"Si46–Cl77": 2.0, "Si45–H78": 1.51, "Cl77–H78": 5.74, "Si46–Si45": 5.06}, "stiff_vibrations_per_cm": [2025, 2162, 2167], "bonded_neighbours_Å": {"Si45": "H78 1.51, Si48 2.33, Si54 2.34, Si30 2.34", "Si46": "F73 1.56, F72 1.57, F75 1.57, Cl77 2.00", "Cl77": "Si46 2.00", "H78": "Si45 1.51"}, "loewdin_charges_e": {"Si45": 0.09, "Si46": 1.93, "Cl77": -0.2, "H78": -0.1, "mean of all atoms": 0.04}, "gap_eV": {"r²SCAN+rVV10": 1.55, "HSE06-D3(BJ)": 1.97}, "dipole_e_Å": 0.09}, {"state": "the surface after the step", "is": "a minimum", "lengths_Å": {"Si45–H78": 1.51}, "stiff_vibrations_per_cm": [2026, 2161, 2164], "bonded_neighbours_Å": {"Si45": "H78 1.51, Si48 2.33, Si54 2.33, Si30 2.34", "H78": "Si45 1.51"}, "loewdin_charges_e": {"Si45": 0.1, "H78": -0.1, "mean of all atoms": 0.04}, "gap_eV": {"r²SCAN+rVV10": 1.55, "HSE06-D3(BJ)": 1.97}, "band_edges_from_the_vacuum_eV": {"r²SCAN+rVV10": {"highest_filled": -5.06, "lowest_empty": -3.51}, "HSE06-D3(BJ)": {"highest_filled": -5.29, "lowest_empty": -3.32}}, "dipole_e_Å": 0.04}, {"state": "the leaving gas", "is": "a molecule of SiClF₃", "lengths_Å": {"Si46–Cl77": 2.0}, "bonded_neighbours_Å": {"Si46": "F75 1.56, F72 1.56, F73 1.56, Cl77 2.00", "Cl77": "Si46 2.00"}, "loewdin_charges_e": {"Si46": 1.94, "Cl77": -0.21, "mean of all atoms": 0.07}, "homo_lumo_gap_eV": {"r²SCAN+rVV10": 8.66, "HSE06-D3(BJ)": 9.2}}]}, "structures": {"about": "Positions in Å of the reacting groups and the atoms that hold them, with the vacuum along +z. The minima and saddles are r²SCAN+rVV10's. The slab is periodic in its plane, so two bonded atoms may be printed a cell apart.", "the path's start": "Si30 3.85 2.30 11.56; Si45 3.85 2.08 13.99; Si46 3.97 3.34 15.98; Si48 5.83 0.96 14.56; Si54 1.86 0.96 14.55; F72 3.60 2.27 17.11; F73 5.43 3.80 16.42; F75 3.02 4.56 16.31; Cl77 3.52 -0.66 18.51; H78 3.55 0.53 18.03", "saddle 1": "Si30 3.82 2.28 11.60; Si45 3.95 2.21 14.12; Si46 3.73 3.42 16.18; Si48 5.95 1.05 14.64; Si54 1.64 0.83 14.66; F72 2.40 3.05 16.94; F73 5.01 3.14 17.06; F75 3.69 5.01 16.15; Cl77 3.83 0.17 16.71; H78 3.30 0.89 14.90", "saddle 2": "Si30 3.84 2.29 11.64; Si45 4.06 2.48 14.15; Si46 3.86 3.38 16.60; Si48 5.91 1.09 14.56; Si54 1.53 0.77 14.65; F72 2.35 3.78 16.93; F73 4.86 3.51 17.83; F75 4.35 4.82 16.01; Cl77 3.66 1.25 17.10; H78 3.04 1.14 14.43", "the path's end": "Si30 3.84 2.27 11.36; Si45 3.84 1.60 13.60; Si46 3.85 4.30 17.88; Si48 5.88 1.10 14.62; Si54 1.80 1.09 14.62; F72 2.57 4.75 17.10; F73 3.99 5.19 19.16; F75 5.10 4.54 16.96; Cl77 3.72 2.37 18.38; H78 3.84 0.19 13.07"}, "notes_on_the_results": {"doubts": ["Intermediate 2 lies 1.08 eV above intermediate 1. No path up to it was converged, so a higher saddle may lie there.", "By intermediate 1, Si45–Si54 parted too. The equation doesn't show that, and the energies include it.", "The surface after the step has H78 on the far side of Si45 from the bond that parted. "]}, "run_times": ["r²SCAN+rVV10 relaxation, with the learned potential PET-MAD choosing the steps, 12 runs (72 to 78 atoms): 26 to 107 s each on 16 vCPUs (AMD EPYC).", "r²SCAN+rVV10 single point, with a search for lower electronic states, 18 runs (72 to 78 atoms): 39 to 84 s each on 16 vCPUs (AMD EPYC).", "search for the lowest product with the learned potential PET-MAD and D3(BJ), 3 runs (74 to 78 atoms): 95 to 186 s each on 16 vCPUs (AMD EPYC, Intel Xeon).", "r²SCAN+rVV10 relaxation of a molecule in the DFT code, with the learned potential PET-MAD choosing the steps, 4 runs (2 to 5 atoms): 11 to 26 s each on 8 vCPUs (AMD EPYC).", "r²SCAN+rVV10 single point of a molecule in the DFT code, with a search for lower electronic states, 4 runs (2 to 5 atoms): 14 to 24 s each on 8 vCPUs (AMD EPYC).", "relaxations with the learned potential PET-MAD and D3(BJ) (76 atoms): 205 s on 8 vCPUs (AMD EPYC).", "search for the step's paths with the learned potential PET-MAD and D3(BJ) (78 atoms): 1,487 s on 16 vCPUs (AMD EPYC).", "starts for a second search with the learned potential PET-MAD and D3(BJ) (78 atoms): 276 s on 8 vCPUs (AMD EPYC).", "searches for saddles and their ends with a learned potential, and not DFT (78 atoms): 59 s on one shared H100.", "single points on a second search's paths with the learned potential PET-MAD and D3(BJ) (78 atoms): 146 s on 4 vCPUs (AMD EPYC).", "r²SCAN+rVV10 search for saddles and their ends in the DFT code, with the learned potential PET-MAD choosing the steps (78 atoms): 1,563 s on 16 vCPUs (AMD EPYC).", "first guesses at the step's saddles with the learned potential PET-MAD and D3(BJ) (78 atoms): 145 s on 16 vCPUs (Intel Xeon).", "relaxations with a learned potential, and not DFT (73 atoms): 16 s on one shared H100.", "checks of the proposed structures with the learned potential PET-MAD and D3(BJ) (78 atoms): 25 s on 8 vCPUs (Intel Xeon).", "rev-vdW-DF2 single point, with a search for lower electronic states, 2 runs (73 to 76 atoms): 34 to 55 s each on 16 vCPUs (AMD EPYC).", "RPBE single point, with a search for lower electronic states, 2 runs (73 to 76 atoms): 25 to 42 s each on 16 vCPUs (AMD EPYC).", "HSE06-D3(BJ) single point, with a search for lower electronic states (73 atoms): 280 s on 16 vCPUs (AMD EPYC).", "ωB97M-V single point, with a search for lower electronic states (73 atoms): 1,059 s on 16 vCPUs (AMD EPYC).", "rev-vdW-DF2 single point of a molecule in the DFT code, with a search for lower electronic states, 2 runs (2 to 5 atoms): 11 to 27 s each on 8 vCPUs (AMD EPYC).", "RPBE single point of a molecule in the DFT code, with a search for lower electronic states, 2 runs (2 to 5 atoms): 6 to 15 s each on 8 vCPUs (AMD EPYC).", "HSE06-D3(BJ) single point of a molecule in the DFT code, with a search for lower electronic states, 2 runs (2 to 5 atoms): 11 to 30 s each on 8 vCPUs (AMD EPYC).", "ωB97M-V single point of a molecule in the DFT code, with a search for lower electronic states, 2 runs (2 to 5 atoms): 27 to 66 s each on 8 vCPUs (AMD EPYC).", "HSE06-D3(BJ) single point, with a search for lower electronic states (76 atoms): 17 s on one H200.", "ωB97M-V single point, with a search for lower electronic states (76 atoms): 44 s on one H200.", "rev-vdW-DF2 single points on 5 structures in the DFT code, with a search for lower electronic states (78 atoms): 185 s on 16 vCPUs (AMD EPYC).", "RPBE single points on 5 structures in the DFT code, with a search for lower electronic states (78 atoms): 170 s on 16 vCPUs (AMD EPYC).", "HSE06-D3(BJ) single points on 5 structures in the DFT code, with a search for lower electronic states (78 atoms): 94 s on one H200.", "ωB97M-V single points on 5 structures in the DFT code, with a search for lower electronic states (78 atoms): 221 s on one H200.", "r²SCAN+rVV10 force constants by finite differences in the DFT code, 6 runs (73 to 78 atoms): 501 to 1,283 s each on 16 vCPUs (AMD EPYC, Intel Xeon).", "r²SCAN+rVV10 force constants by finite differences in the DFT code, 2 runs (2 to 5 atoms): 23 to 150 s each on 8 vCPUs (AMD EPYC).", "single points of a molecule or a capped cluster in HSE06-D3(BJ), ωB97M-V, r²SCAN+rVV10, in a triple-zeta basis, in the DFT code, 10 runs (2 to 25 atoms): 3 to 55 s each on 8 vCPUs (AMD EPYC, Intel Xeon).", "CCSD(T) of a molecule or a capped cluster in a triple-zeta basis, with MP2 in a quadruple-zeta one, in the DFT code, 5 runs (23 to 25 atoms): 68 to 236 s each on 32 vCPUs (AMD EPYC, Intel Xeon).", "CCSD(T) of a molecule or a capped cluster in a triple-zeta basis, with MP2 in a quadruple-zeta one, in the DFT code, 3 runs (2 to 14 atoms): 3 to 107 s each on 8 vCPUs (AMD EPYC, Intel Xeon).", "CCSD(T) of a molecule or a capped cluster in a triple-zeta basis, with MP2 in a quadruple-zeta one, in the DFT code, 2 runs (17 to 20 atoms): 80 to 113 s each on 16 vCPUs (AMD EPYC, Intel Xeon)."]}